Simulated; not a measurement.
{"formula": "CrO2", "space_group": "P4_2/mnm", "property": "surface energy and work function", "of": {"face": "(3 0 1)", "termination": "O, with Cr at 0.12 Å beneath it as cut"}, "method": {"name": "r²SCAN on a slab", "program": "dft", "known_error": "In our r²SCAN tests on four faces of Fe and Ni, work functions were 0.25 to 1.0 eV too low, and Fe's mean surface energy matched measurement; other magnets' are untested."}, "notes": ["The slab was started in the crystal's magnetic order, and no other was tried at the face.", "The surface stress is rough: in our test on one face of a metal, it went from 0.8 to 1.9 N/m with the mesh and the thickness.", "The moments are sizes, for each element's outermost atoms, however deep those lie. Each is within a sphere whose radius is about 0.4 of its atom's shortest bond, so a change in that bond at the face changes the value by that alone.", "The cut breaks 18.6 Cr–O (1.88 to 1.91 Å) bonds per nm², for the two new faces together.", "The slab's atoms weren't shaken in DFT, so any distortion that orders the orbitals at the face may have been missed. In our tests with a U on six faces whose ions have a choice of orbitals, shaking lowered two surface energies, by 12 and 23%.", "The slab is bare and stoichiometric. A learned potential (PET-OMat) chose its cut and starting positions, from which r²SCAN relaxed it. A reconstruction may have been missed, and no other thickness was tried.", "The remaining notes are on the crystal's structure and ground state.", "Without a U, r²SCAN can turn an insulating oxide or halide with moments into a metal.", "r²SCAN can give a metal moments that are too large, or that the real one lacks, and can choose the wrong order."], "caution": "Some of these results are doubtful; see the notes after them.", "structure": {"cell": {"a": 4.403, "c": 2.913}, "sites": [["Cr", "2a", 0, 0, 0], ["O", "4f", 0.3027, 0.3027, 0]], "relaxed_in": "r²SCAN", "starting_structure": "a measured one from the Crystallography Open Database", "slab": {"atoms": 48, "thickness_A": 10.5, "surface_cell": {"a": 4.4, "b": 9.78, "gamma": 90.0}}}, "values": {"surface_energy_J_per_m2": 1.09, "work_function_eV": 6.68, "tensile_surface_stress_averaged_over_directions_N_per_m": -2.4, "outer_atoms_move_out_from_slab_middle_A": {"O": 0.91}, "moment_within_spheres_of_topmost_atoms_μB": {"Cr": 0.57}, "their_moment_within_spheres_in_the_crystal_μB": {"Cr": 1.83}}, "ground_state": {"method": "r²SCAN", "program": "dft", "energy_above_hull_meV_per_atom": 0, "magnetic_order": "ferromagnetic"}, "notes_on_the_results": {"notes": ["Relaxing moves O atoms by up to 1.5 Å, so the values are of a face that has rearranged, and may no longer end as it was cut.", "In r²SCAN+U (U = 1 eV on Cr) the crystal is a metal. Here it's relaxed and cut without the U, which our slabs keep only for closed shells, or for magnets with a clear gap. The slab's d or f electrons may still have settled in other orbitals than the crystal's, which isn't checked directly."]}, "run_times": {"this_property": ["The learned potential PET-OMat, first guess at the structure, which DFT may not use (6 atoms): 17 s on 4 vCPUs (Intel Xeon).", "The learned potential PET-OMat, screening and relaxations of candidate slabs, 3 runs (at most 96 atoms): from 27 s (1 face) to 5.7 min (13 faces) on 16 vCPUs (AMD EPYC), summing to 6.6 min.", "r²SCAN relaxation in a fixed cell, 3 runs (spin-polarised, cell with vacuum): from 35 s (24 atoms, 78 k-points, 5 steps) to 6.1 min (48 atoms, 36 k-points, 9 steps) on 16 vCPUs (AMD EPYC), summing to 7.3 min.", "r²SCAN single point, 6 runs (spin-polarised): from 11 s (6 atoms, 3,705 k-points) to 4.8 min (48 atoms, 78 k-points, cell with vacuum) on 16 vCPUs (AMD EPYC), summing to 6.9 min.", "Together these used 5.6 vCPU-hours.", "These runs were for 3 cuts of its faces together."]}}